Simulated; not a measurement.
{"formula": "Ba2CaWO6", "space_group": "C2/m", "property": "phonon spectrum", "method": {"name": "harmonic phonons by finite displacements in r²SCAN", "program": "The DFT code for the forces and phonopy 4.13 for the dynamical matrices, with our own scripts for the force constants, their interpolation and the sums", "known_error": "In our tests of r²SCAN on insulators without moments, the highest optical frequency at Γ, without any longitudinal shift, was typically 1.3% from the measured one (91 crystals) and the entropy at 298 K 1.2% (62), with nine in ten within about 6 and 4%, but one soft polar mode was 30% too low. Those tests had phonopy's usual interpolation, and not this one, which hasn't been tested against measurement. It's least sure for the softest sound waves, which it can make too stiff or too soft, and so for the displacements, above all in layers, chains or molecules."}, "notes": ["The force constants are from frozen waves at 6 distinct wavevectors, on a superlattice that is at least 11 Å across. One further wave was calculated apart, and the interpolation doesn't use it.", "The LO–TO splitting is from Born charges and ε∞ found by perturbation theory with r²SCAN.", "The sums over the modes are given whether or not the crystal survives to each temperature, and leave out anharmonicity and thermal expansion.", "An instability between the calculated wavevectors could be missed, as could a weak one to a uniform strain.", "The Debye temperature is that of a Debye spectrum with the same mean frequency, and can lie far from the usual one, which rests on the sound waves.", "Wavevectors q are in the reciprocal axes of the conventional cell.", "The values leave out spin–orbit coupling.", "The remaining notes are on the crystal's structure and ground state.", "In a wide-gap oxide of Ti, V, Nb, Ta, Mo or W, the gap in r²SCAN is typically 0 to 15% below the measured edge of absorption, by our tests."], "caution": "Some of these results are doubtful; see the notes after them.", "structure": {"cell": {"a": 10.282, "b": 5.933, "c": 5.962, "beta": 125.35}, "sites": [["Ba", "4i", 0.2498, 0, 0.7487], ["Ca", "2a", 0, 0, 0], ["W", "2d", 0, 0.5, 0.5], ["O", "4i", 0.272, 0, 0.2342], ["O", "8j", 0.0195, 0.2708, 0.2922]], "relaxed_in": "r²SCAN", "starting_structure": "a calculated one from the Materials Project"}, "values": {"has_imaginary_modes": false, "highest_frequency_cm-1": 830, "optical_frequencies_at_gamma_cm-1": [24, 35, 98, 99, 100, 100, 103, 112, 116, 197, 204, 222, 254, 255, 255, 301, 305, 308, 408, 411, 416, 578, 578, 583, 589, 590, 830], "frequencies_at_zone_boundary_cm-1": {"q = (1, 0, 0)": [47, 71, 75, 82, 83, 97, 99, 105, 124, 126, 171, 195, 207, 224, 235, 252, 254, 259, 344, 352, 382, 391, 427, 445, 569, 573, 591, 592, 706, 821], "q = (1/2, 1/2, 1/2)": [63, 73, 75, 76, 76, 87, 101, 102, 124, 138, 180, 185, 211, 213, 234, 250, 257, 264, 346, 347, 384, 386, 430, 444, 570, 571, 590, 594, 706, 820], "q = (1, 0, 1/2)": [66, 75, 76, 79, 84, 88, 97, 117, 124, 125, 151, 162, 181, 245, 246, 267, 269, 279, 301, 313, 396, 398, 410, 447, 563, 564, 603, 604, 731, 823], "q = (0, 0, 1/2)": [68, 71, 73, 79, 81, 87, 102, 115, 124, 136, 151, 153, 181, 235, 257, 267, 269, 280, 304, 309, 393, 400, 408, 449, 561, 566, 602, 605, 730, 823], "q = (1/2, 1/2, 0)": [70, 74, 79, 80, 85, 94, 117, 118, 126, 130, 149, 149, 204, 235, 245, 268, 270, 278, 307, 315, 395, 401, 402, 442, 562, 565, 603, 606, 730, 823]}, "dispersion_cm-1": {"(ζ, 0, 0)": {"ζ = 0": [0, 0, 0, 24, 35, 98, 99, 100, 100, 111, 116, 134, 197, 204, 226, 254, 255, 294, 301, 308, 406, 408, 411, 416, 578, 583, 589, 590, 718, 830], "ζ = 1/2*": [33, 56, 70, 87, 87, 90, 100, 103, 110, 112, 137, 159, 211, 222, 234, 257, 259, 265, 315, 321, 399, 407, 416, 428, 576, 581, 587, 591, 718, 827], "ζ = 1": [47, 71, 75, 82, 83, 97, 99, 105, 124, 126, 171, 195, 207, 224, 235, 252, 254, 259, 344, 352, 382, 391, 427, 445, 569, 573, 591, 592, 706, 821]}, "(0, ζ, 0)": {"ζ = 0": [0, 0, 0, 24, 35, 98, 99, 100, 103, 112, 116, 134, 197, 207, 222, 255, 255, 295, 305, 308, 401, 408, 411, 416, 578, 583, 589, 590, 717, 830], "ζ = 1/2*": [64, 68, 76, 86, 91, 100, 108, 120, 128, 135, 137, 152, 217, 234, 235, 260, 268, 279, 310, 330, 371, 404, 428, 431, 564, 580, 585, 604, 723, 822], "ζ = 1": [47, 71, 75, 82, 83, 97, 99, 105, 124, 126, 171, 195, 207, 224, 235, 252, 254, 259, 344, 352, 382, 391, 427, 445, 569, 573, 591, 592, 706, 821]}, "(0, 0, ζ)": {"ζ = 0": [0, 0, 0, 24, 35, 98, 99, 100, 100, 105, 116, 136, 197, 204, 223, 254, 255, 294, 301, 307, 408, 411, 411, 416, 578, 580, 589, 590, 719, 830], "ζ = 1/4*": [44, 49, 70, 78, 90, 91, 94, 99, 108, 113, 115, 146, 193, 221, 243, 263, 267, 289, 297, 302, 402, 406, 408, 435, 568, 571, 597, 599, 723, 828], "ζ = 1/2": [68, 71, 73, 79, 81, 87, 102, 115, 124, 136, 151, 153, 181, 235, 257, 267, 269, 280, 304, 309, 393, 400, 408, 449, 561, 566, 602, 605, 730, 823]}}, "density_of_states": {"bin_width_cm-1": 50, "percent_of_modes": [1, 20, 15, 4, 9, 10, 6, 6, 8, 0, 0, 12, 2, 0, 3, 0, 3]}, "mean_frequency_cm-1": 296, "mean_frequency_by_element_cm-1": {"Ba": 92, "Ca": 265, "W": 190, "O": 386}, "debye_temperature_of_the_mean_frequency_K": 567, "widest_gap_cm-1": 112, "branch_groups": [{"branches": 24, "range_cm-1": [0, 449], "kinetic_energy_percent": {"O": 51, "Ba": 25, "Ca": 12, "W": 12}}, {"branches": 4, "range_cm-1": [561, 606], "kinetic_energy_percent": {"O": 98}}, {"branches": 1, "range_cm-1": [706, 731], "kinetic_energy_percent": {"O": 95}}, {"branches": 1, "range_cm-1": [818, 830], "kinetic_energy_percent": {"O": 99}}], "zero_point_energy_meV_per_atom": 55.0, "vibrational_free_energy_meV_per_atom": {"50 K": 55, "100 K": 52, "200 K": 38, "298 K": 15, "600 K": -92, "1000 K": -290}, "vibrational_entropy_J_per_K_mol_atoms": {"50 K": 2.8, "100 K": 8.4, "200 K": 18.2, "298 K": 25.7, "600 K": 41.2, "1000 K": 53.5}, "isochoric_heat_capacity_J_per_K_mol_atoms": {"50 K": 5.5, "100 K": 11.0, "200 K": 17.3, "298 K": 20.4, "600 K": 23.5, "1000 K": 24.4}, "isochoric_specific_heat_at_298_K_J_per_g_K": 0.342, "mean_on_site_force_constant_N_per_m": {"Ba": 86, "Ca": 178, "W": 586, "O": 183}, "rms_displacement_along_one_axis_at_298_K_Å": null, "rms_displacement_along_one_axis_at_0_K_Å": null, "rms_displacement_by_axis_at_298_K_Å": null}, "measured": ["The measured highest Raman-active phonon that isn't an LO mode is 834 cm⁻¹, by Raman spectroscopy, on a polycrystal, for the crystal whose published structure has space group I4/m (Andrews et al., Dalton Transactions, 2015).", "A measured frequency includes anharmonicity, which a harmonic one leaves out, and a mode that the measurement doesn't see can lie higher."], "ground_state": {"method": "r²SCAN", "program": "dft", "energy_above_hull_meV_per_atom": 0, "magnetic_order": "none"}, "notes_on_the_results": {"notes": ["For the interpolation, each force constant, apart from the dipoles' part, which is summed by Ewald's method, is shared among its pair's periodic images, with weights that fall as the seventh power of their distance, and the shares are then adjusted to meet Born and Huang's conditions of rotational invariance and zero stress. That leaves the modes at the superlattice's own wavevectors as they were calculated.", "Calculated apart, the lowest mode is 24 cm⁻¹ at q = (1/3, 0, 0), where the interpolation gives 24.", "No mode is imaginary at the wavevectors that were calculated. Between them the interpolation dips to 7i cm⁻¹ in a few modes, which is probably its own error.", "The optical frequencies at Γ are without the shift of the longitudinal modes, which takes none above the highest.", "The zone's boundary is listed only where a wave doubles the cell. The softest mode there has 50% of its kinetic energy on Ba and 50% on O. O moves furthest.", "The displacements are unsettled and may be far off, and the sums at 50 to 200 K are less sure than the rest, since they rest on the longest waves, which the interpolation makes too soft.", "The dispersion's lines are in the reciprocal axes of the conventional cell, and run from Γ up to the wave that doubles the primitive cell. A point with * is interpolated, which is least sure for the lowest branches, and can make a real mode imaginary, or an imaginary one real. At ζ = 0 the longitudinal modes have their shift for that direction. Here the interpolation may well make the lowest modes too soft."]}, "run_times": {"this_property": ["r²SCAN single point, 24 runs (10 atoms): from 13 s (128 k-points) to 28 s (144 k-points) on 4 vCPUs (AMD EPYC), summing to 7.8 min.", "r²SCAN single point, 71 runs: from 10 s (20 atoms, 64 k-points) to 90 s (60 atoms, 24 k-points) on 16 vCPUs, summing to 22 min.", "r²SCAN DFPT permittivity and Born charges with their ground state (10 atoms, 4×4×4 k-mesh, further k-points of its own for the field's response): 10 s on 16 vCPUs (AMD EPYC).", "phonopy, phonon spectrum and thermal properties from given force constants (10 atoms): 5 s on 4 vCPUs (AMD EPYC).", "phonopy, phonon spectrum and thermal properties from given force constants (10 atoms): 36 s on 1 vCPU (Intel Xeon).", "phonopy, phonon density of states from given force constants (10 atoms): 15 s on 1 vCPU (Intel Xeon).", "phonopy, phonon dispersion from given force constants (10 atoms): 1 s on 1 vCPU (Intel Xeon).", "Together these used 6.4 vCPU-hours."]}}